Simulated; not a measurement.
{"formula": "Ba2Eu2Cu2Ti2O11", "space_group": "P4/mmm", "property": "Mössbauer parameters", "of": {"nucleus": "151Eu"}, "method": {"name": "r²SCAN", "program": "dft", "known_error": "In our tests its isomer shifts missed 26 measured ones by 1.3 mm/s on average, of a range of 14."}, "notes": ["The parameters are for atoms at rest. Velocities are for the γ ray of 21.54 keV. They are calculated without the U, on the structure and in the magnetic order that r²SCAN+U gave. The coupling is eQVzz, for the ground level's tabulated quadrupole moment Q of +903 mb (Stone, IAEA, INDC(NDS)-0833, 2021). A site's number counts its element's sites in the structure's order.", "The isomer shift is against EuF₃, from the density at the nucleus by a straight line that is fitted to the measured shifts of 26 sites. It spreads the shifts of Eu(II) about half as widely again as they are measured. For Eu(III) it has held only in oxides and a fluoride. Beside Cl and Br, r²SCAN left that ion partly divalent, and its shift 4 mm/s too low. We haven't compared this nucleus's calculated couplings with measured ones.", "Spin–orbit coupling is left out, which can move the gradients at and beside Eu. In our tests it moved some heavy elements' by next to nothing, and Bi's in Bi₂Se₃ by over half.", "The gradients are those of the magnetic state, whose order, uneven filling of the orbitals or slight distortion can give a site a gradient or an asymmetry that the structure's symmetry forbids.", "In a metal, Eu that is really trivalent or of intermediate valence can come out too nearly divalent, with a shift that is several mm/s too low.", "A range runs over a site's atoms, which the magnetic state makes differ.", "The remaining notes are on the crystal's structure and ground state.", "r²SCAN can make the volume of a compound of divalent Eu 5% too small. It also binds trivalent Eu too weakly, by about 0.6 eV for each Eu atom beyond its usual error, in our test against measurement.", "r²SCAN+U can choose the wrong magnetic order, or give one to a crystal that really has none."], "caution": "The crystal's structure or ground state is in some doubt; see the notes after the results.", "structure": {"cell": {"a": 3.901, "c": 15.701}, "sites": [["Ba", "2g", 0, 0, 0.2658], ["Eu", "1a", 0, 0, 0], ["Eu", "1b", 0, 0, 0.5], ["Cu", "2h", 0.5, 0.5, 0.3929], ["Ti", "2h", 0.5, 0.5, 0.1254], ["O", "1c", 0.5, 0.5, 0], ["O", "2h", 0.5, 0.5, 0.2444], ["O", "4i", 0, 0.5, 0.1139], ["O", "4i", 0, 0.5, 0.4063]], "relaxed_in": "r²SCAN+U (U = 3 eV on Cu and 1.4 eV on Ti)", "starting_structure": "a calculated one from the Materials Project"}, "values": {"sites": {"Eu1": {"isomer_shift_mm_per_s": {"from": -4.3, "to": -3.5}, "quadrupole_coupling_mm_per_s": null}, "Eu2": {"isomer_shift_mm_per_s": 0.7, "quadrupole_coupling_mm_per_s": null}}, "mean_isomer_shift_mm_per_s": -1.6}, "ground_state": {"method": "r²SCAN+U", "program": "dft", "energy_above_hull_meV_per_atom": 8, "magnetic_order": "antiferromagnetic"}, "notes_on_the_results": {"notes": ["At Eu1 the quadrupole coupling comes out as 0.89 mm/s in size. That isn't given as a value, since a coarser mesh of k-points changes it by 1.20 mm/s.", "At Eu2 the calculation gives a quadrupole coupling eQVzz of −6.50 mm/s, from Vzz = −5.17 along c and η = 0, with Vzz in 10²¹ V/m².", "No quadrupole coupling is given as a value, since the f shell isn't half full, and this calculation can't be relied on for which of its orbitals are filled.", "No hyperfine field is given, since in our tests at Eu and Gd its contact part was 3 to 8 times the whole measured field.", "The remaining notes are on the crystal's structure and ground state.", "Its Eu has a moment of about 6 μB, which marks it as trivalent, or nearly so. The real trivalent ion has no moment in its ground state, since its orbital moment, which is left out here, cancels its spin. r²SCAN+U also puts its one empty majority-spin 4f level at or just above the Fermi level, which closes any real gap or makes it far too narrow.", "The electrons with a U may settle in several states, and this is the lowest that a search found in this cell.", "r²SCAN puts europium's filled 4f states too high, which often closes a gap. In that functional the crystal's electrons nearly fill whole bands, so the real one may well be a semiconductor."]}, "run_times": {"this_property": ["r²SCAN single point (38 atoms, 16 k-points, spin-polarised): 4.5 min on 4 vCPUs (AMD EPYC).", "r²SCAN single point (38 atoms, 196 k-points, spin-polarised): 4.4 min on 16 vCPUs (AMD EPYC).", "r²SCAN single point with electric field gradients, 2 runs (38 atoms, spin-polarised): 6.1 min (128 k-points) and 9.0 min (200 k-points) on 16 vCPUs (AMD EPYC).", "Together these used 5.5 vCPU-hours."]}}